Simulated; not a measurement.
{"formula": "Cr2SeS3", "space_group": "P3m1", "property": "piezoelectric response", "method": {"name": "r²SCAN+rVV10, from the Berry phases and stresses of strained cells, the Born charges and the vibrations at Γ, at 0 K, with those charges from Berry phases, and with the electronic permittivity in PBEsol+U (U = 2.8 eV on Cr), in its magnetic order and averaged over that order's domains", "program": "dft", "known_error": "In our tests of r²SCAN on three crystals like wurtzite, d₃₃ was 2 to 20% from the measured one, and a soft crystal's coefficients, or those whose electrons' and atoms' parts largely cancel, can be much further off; none of those tests was on a magnet."}, "notes": ["The coefficients are the independent ones of one structural domain, in Voigt's notation, with x along a and y in the plane of a and b. e is for a held strain, and d for a free crystal. Both change sign in the inverted crystal.", "The remaining notes are on the crystal's structure and ground state.", "Without a U, the gap in r²SCAN+rVV10 of a compound with moments on an open d shell can be several times too narrow.", "r²SCAN+rVV10 can choose the wrong magnetic order, or give one to a crystal that really has none."], "caution": "Some of these results are doubtful; see the notes after them.", "structure": {"cell": {"a": 3.165, "c": 12.323}, "sites": [["Cr", "1a", 0, 0, 0], ["Cr", "1a", 0, 0, 0.4839], ["Se", "1b", "1/3", "2/3", 0.6163], ["S", "1b", "1/3", "2/3", 0.3693], ["S", "1c", "2/3", "1/3", 0.117], ["S", "1c", "2/3", "1/3", 0.883]], "relaxed_in": "r²SCAN+rVV10", "starting_structure": "a calculated one from the Open Quantum Materials Database"}, "values": {"largest_longitudinal_e_C_per_m2": null, "largest_longitudinal_d_pC_per_N": null, "largest_shear_d_pC_per_N": null, "size_of_hydrostatic_d_pC_per_N": null, "largest_longitudinal_g_mV_m_per_N": null, "largest_thickness_coupling_k2_percent": null, "largest_shear_thickness_coupling_k2_percent": null, "largest_clamped_film_e31f_C_per_m2": null, "largest_harvesting_figure_GPa": null, "e_C_per_m2": null, "d_pC_per_N": null}, "ground_state": {"method": "r²SCAN+rVV10", "program": "dft", "energy_above_hull_meV_per_atom": 227, "magnetic_order": "antiferromagnetic"}, "notes_on_the_results": {"notes": ["Perturbation theory here doesn't take r²SCAN with spin, so the electronic permittivity, on which k² and g rest in part, is PBEsol+U's. HSE06 gave no electronic permittivity. The response to a field didn't converge with the k-points of our usual mesh, and no finer one was run. So PBEsol stood in for HSE06, with a U of 2.8 eV on Cr. In our tests PBEsol+U's value was 8 to 34% above HSE06's in seven magnets, and 81% in one with a narrow gap, so it doesn't compare well with another crystal's in HSE06.", "The numbers that follow are only as calculated, and are too unsure to count as results. In PBEsol+U the least direct gap is only 0.28 eV, under our limit of 0.3 eV, below which the response to a field may not be converged.", "Piezoelectric stress coefficients, with x along a and y in the plane of a and b: e₁₅ = −0.04, e₂₂ = −0.01, e₃₁ = −0.01 and e₃₃ = −0.13 C/m². Strain coefficients, for a free crystal, as calculated but too unsure to count: d₁₅ = −3.8, d₂₂ = −0.1, d₃₁ = 0.2 and d₃₃ = −3.8 pC/N.", "Elastic constants, with the atoms free and no field: C₁₁ = 148, C₁₂ = 33.9, C₁₃ = 12.5, C₃₃ = 36.8, C₄₄ = 9.2 and C₁₄ = −0.4 GPa.", "The longitudinal e is largest in size along c, at −0.13 C/m². Of that, −0.06 comes from the electrons with the atoms held, and −0.07 from the atoms' shifts, to which the vibration at 251 cm⁻¹ (50% Se, 31% S and 19% Cr, by kinetic energy) gives −0.06.", "A plate's most nearly longitudinal thickness vibration has a coupling k² of up to 0.5%, with the plate's normal along c. Along it, the static permittivity with the cell held is 10.5, and the stiffness against stretching is 37 GPa. A shear thickness vibration's k² is up to 0.2%, with the normal along (x, y, z) = (0.00, −0.50, 0.86). Its motion is along (x, y, z) = (0.00, 0.44, 0.90), with an e of 0.09 C/m² in size and a stiffness at zero field of 25.2 GPa. The static permittivity along that normal is 18.2.", "In a film that its substrate holds in the plane, the transverse coefficient e₃₁,f, which is the charge on its faces for a stretch in the plane, is up to 0.03 C/m² in size, with the film's normal along (x, y, z) = (0.00, 0.07, 1.00). The harvesting figure e₃₁,f²/ε is under 0.1 GPa.", "In size, the largest longitudinal d is 3.8 pC/N, along c. The largest voltage coefficient g of a plate with electrodes on its faces, which is d over the free crystal's permittivity, both along its normal, is 40.5 mV m/N, along c. The largest shear coefficient of any cut is 3.8 pC/N in size, with the field along a, and the shear in a plane that contains the field. The hydrostatic coefficient, which is the polarisation that an equal pressure on all sides gives, is 3.4 pC/N in size. For a field along the polar axis, in whichever sense gives the larger result, the least of the three principal strain coefficients is −0.2 pC/N. That is no further from zero than its error of 0.8 pC/N, so its sign isn't settled.", "A comparison in PBEsol, with a U of 2.8 eV on Cr, without dispersion forces, on the crystal relaxed again, gave no result. In PBEsol+U the least direct gap is only 0.20 eV, under our limit of 0.3 eV, below which the response to a field may not be converged. That relaxation, and any run in PBEsol with phonons or Berry phases, count in this record's times, but not in its values.", "The remaining notes are on the crystal's structure and ground state.", "A non-collinear magnetic order, of which none was calculated, is likely to be lower.", "In its magnetic order, a distortion strains the crystal by up to 0.5%, which is averaged out in the structure that is given."]}, "run_times": {"this_property": ["r²SCAN+rVV10 finite-difference Γ-point phonons with their ground state (24 atoms, 100 k-points, spin-polarised): 31 min on 16 vCPUs (AMD EPYC).", "r²SCAN+rVV10 single point with Berry-phase polarisation, 46 runs (24 atoms, spin-polarised): from 30 s to 2.1 min (both of those: 126 k-points) on 16 vCPUs (AMD EPYC), summing to 65 min.", "HSE06 single point (24 atoms, 24 k-points, spin-polarised): 1.9 min on 16 vCPUs (AMD EPYC).", "HSE06 DFPT permittivity and Born charges with their ground state (24 atoms, 24 k-points, spin-polarised): 2.6 h on 32 vCPUs (AMD EPYC).", "PBEsol+U single point, 21 runs (24 atoms, spin-polarised): from 14 s (18 k-points, light settings) to 71 s (24 k-points) on 4 vCPUs, summing to 12 min.", "PBEsol+U single point, 2 runs (24 atoms, spin-polarised): 24 s (96 k-points) and 37 s (100 k-points) on 16 vCPUs (AMD EPYC).", "PBEsol+U search for the lowest filling of the orbitals, 3 runs (24 atoms, 8 k-points, spin-polarised, light settings): 22 to 40 s each on 4 vCPUs (AMD EPYC), summing to 86 s.", "PBEsol+U single point with band energies, 6 runs (24 atoms, spin-polarised): from 22 s (80 k-points, bands at 40 k-points) to 83 s (100 k-points, bands at 115 k-points) on 16 vCPUs (AMD EPYC), summing to 5.7 min.", "PBEsol+U DFPT permittivity and Born charges with their ground state (24 atoms, 100 k-points, 320-point k-mesh for the density and further k-points of its own for the field's response, spin-polarised): 7.4 min on 32 vCPUs (Intel Xeon).", "PBEsol+U relaxation, 2 runs (24 atoms, spin-polarised): 32 s (80 k-points, 3 steps) and 59 s (48 k-points, 9 steps) on 16 vCPUs (AMD EPYC).", "Together these used 117 vCPU-hours."]}}